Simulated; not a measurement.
{"formula": "LaAuSn", "space_group": "P6_3mc", "property": "Seebeck coefficient against doping and temperature", "of": {"carriers": "holes"}, "method": {"name": "Boltzmann equation at a constant relaxation time, on HSE06's bands with spin–orbit coupling, as our own script fitted them to its levels and r²SCAN's", "program": "The DFT code and BoltzTraP2 26.3.1", "known_error": "In our tests on five undoped semimetals at 300 K, it had the wrong sign in two, and missed the measured coefficients by 8 to 79 μV/K, while it gave another, Fe₂VAl, a false gap of about 1 eV. In later tests with the DFT code on ScAs and WSi₂, whose bands overlap by over 1 eV, it had the right signs, and missed their small coefficients by up to 7 μV/K. Our only test on a doped crystal whose bands overlap by over 0.1 eV in r²SCAN was Cu₃SbSe₄, which is really a semiconductor, and there it missed measured coefficients by up to 370 μV/K."}, "notes": ["BoltzTraP2 interpolated the bands from 668 k-points that symmetry leaves distinct, and misses further points near the edges by about 10 meV.", "Each mass is that of one parabolic band with as many holes and the same conductivity or Seebeck coefficient. Those are of the holes alone, and count the undoped crystal's own among them.", "The values without an axis are for grains of all orientations side by side.", "While one sign of carrier conducts, the coefficient depends on how the relaxation time changes with energy, and not on its length. The second set of values has scattering in proportion to the density of states, which in doped crystals missed measurements by more, nearly always falling short, and sometimes had the wrong sign. Among undoped semimetals it had the measured sign in CoSi, NbP, NbAs, TaAs and ScAs, but on r²SCAN's bands not in Fe₂VAl.", "Doping only moves the Fermi level in the static crystal's bands, which is crude at 10²¹ per cm³. Phonon drag and polarons are left out, and whether the crystal can be so doped or so heated isn't calculated."], "caution": "Some of these results are doubtful; see the notes after them.", "structure": {"cell": {"a": 4.759, "c": 8.074}, "sites": [["La", "2a", 0, 0, 0], ["Au", "2b", "1/3", "2/3", 0.2037], ["Sn", "2b", "1/3", "2/3", 0.7754]], "relaxed_in": "r²SCAN", "starting_structure": "a calculated one from the Materials Project"}, "values": {"seebeck_coefficient_microvolt_per_K": null}, "ground_state": {"method": "r²SCAN", "program": "dft", "energy_above_hull_meV_per_atom": 0, "magnetic_order": "none"}, "notes_on_the_results": {"notes": ["The fit to HSE06's levels misses by more than our check allows. So the figures are only a guide, and aren't counted as this crystal's values.", "The bands are r²SCAN's, corrected by a fit to HSE06's own levels at 72 k-points. Near the edges the fit misses a point that is left out of it by about 46 meV, on average.", "The bands have an overlap of 0.45 eV, against an overlap of 0.21 eV in r²SCAN with spin–orbit coupling. A narrow gap or an overlap can change much with the method, and these results with it. HSE06 was made self-consistent on a thin k-mesh, which can widen a narrow gap by about 0.05 eV. HSE06 places f bands only roughly, so these results would be unreliable if the narrow f bands of La lay near a band edge, which this calculation doesn't tell.", "Within 0.3 eV of their top, the valence bands have maxima at a point near k = (0.01, 0, 0) (one valley, 0.01 eV lower) and at Γ (one valley, 0.19 eV lower). Here k is in the reciprocal axes of the conventional cell. Near the valence band's top the fit misses one of HSE06's own levels by 41 meV, so a valley there may be only the fit's, and the holes' masses and coefficients may be well off. Near the conduction band's bottom the fit misses one of HSE06's own levels by 31 meV. Valleys with a barrier of under 15 meV between them count as one.", "If the real crystal has a gap, even HSE06 may leave it too narrow or closed, since the structure was relaxed without one, which can move the bonds that set it.", "The undoped crystal's own electrons and holes change the coefficient by 10 μV/K or more up to 10²⁰ per cm³ at 300 K, up to 10²⁰ at 600 K and up to 10²⁰ at 900 K, and the second set's often at heavier doping and lower temperature too. Those values, of which some even have their sign reversed, hang on the overlap, and on giving electrons and holes the same relaxation time.", "The undoped values hang on the overlap, and the coefficient above all on the assumption that electrons and holes have the same relaxation time. At 300, 600 and 900 K the two sets disagree even in its sign, so the bands alone don't settle it.", "A null Seebeck coefficient at one doping is where the Fermi level would lie over 0.5 eV beyond the overlap, which wasn't calculated.", "The highest power factor is sought among the dopings of 10¹⁷ to 10²¹ per cm³ that give the coefficient the carriers' own sign, and leave the Fermi level within 0.5 eV of the overlap. At 900 K it is still rising at one of those limits. At 300, 600 and 900 K its coefficient is under 100 μV/K in size, so the carriers' own conduction of heat would leave a poor thermoelectric.", "The remaining notes are on the crystal's structure and ground state.", "The ground state's bands, in r²SCAN, touch or overlap only slightly, and that functional can close a real gap.", "Spin–orbit coupling takes the ground state's density of states at the Fermi level from 0.11 to 0.08 per eV per atom."]}, "run_times": {"this_property": ["r²SCAN+SOC single point with band energies, 10 runs (6 atoms, 405 k-points): from 16 s (bands at 8 k-points) to 51 s (bands at 124 k-points) on 16 vCPUs (AMD EPYC), summing to 5.1 min.", "Gaussian-process model of a hybrid's correction to the bands, 5 runs: 1 to 7 s each on 4 vCPUs (Intel Xeon), summing to 23 s.", "HSE06+SOC single point with band energies, 4 runs (6 atoms, 32 k-points, light settings): from 5.9 min (bands at 15 k-points) to 7.4 min (bands at 19 k-points) on 16 vCPUs (AMD EPYC), summing to 26 min.", "BoltzTraP2, band interpolation and Boltzmann transport (6 atoms, 24 bands, 668 irreducible k-points): 43 s on 4 vCPUs (Intel Xeon).", "BoltzTraP2, band interpolation and search for valleys (6 atoms, 24 bands, 668 irreducible k-points): 33 s on 4 vCPUs (Intel Xeon).", "Together these used 8.3 vCPU-hours."]}}